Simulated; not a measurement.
{"formula": "Mg(BH4)2", "space_group": "P4_2nm", "property": "band gap under pressure", "method": {"name": "r²SCAN, from cells of slightly less and more volume with the shape and atoms relaxed, at 0 K", "program": "dft", "known_error": "In our tests of r²SCAN on nine mostly stiff crystals without moments, the gap's dE/d ln V was on average 1.0 eV from the measured one and its dE/dP 7 meV per GPa, though a soft crystal's error per GPa can be many times that."}, "notes": ["The remaining notes are on the crystal's structure and ground state.", "The gap in r²SCAN is typically 20 to 30% too narrow, by our tests."], "caution": "Some of these results are doubtful; see the notes after them.", "structure": {"cell": {"a": 5.79, "c": 5.61}, "sites": [["Mg", "2a", 0, 0, 0], ["B", "4c", 0.2358, 0.2358, 0.2617], ["H", "4c", 0.2253, 0.2253, 0.4759], ["H", "4c", 0.3751, 0.3751, 0.185], ["H", "8d", 0.0476, 0.2986, 0.1888]], "relaxed_in": "r²SCAN", "starting_structure": "a calculated one from the Materials Project"}, "values": {"gap_slope_with_pressure_meV_per_GPa": -79.2, "gap_slope_with_log_volume_eV": 2.31, "least_direct_gap_slope_with_log_volume_eV": 2.31, "hydrostatic_bulk_modulus_GPa": 29.2}, "measured": ["Measured: bulk modulus 28.5 GPa (powder, X-ray diffraction under pressure)."], "ground_state": {"method": "r²SCAN", "program": "dft", "energy_above_hull_meV_per_atom": 31, "band_gap_eV": 5.86, "magnetic_order": "none"}, "notes_on_the_results": {"notes": ["With 2% less and more volume (steps of 0.02 in ln V), and the shape and atoms relaxed, the pressure changes by +0.61 and −0.56 GPa, which is a bulk modulus of 29.2 GPa. Each 1% of volume changes a by 0.29% and c by 0.42%.", "The r²SCAN gap changes by −48 meV when squeezed and by +45 meV when stretched, so dE/d ln V is 2.31 eV and dE/dP is −79.2 meV per GPa.", "The gap stays direct, so the least direct gap has nearly the same slope.", "A small strain leads to a lower energy, so the structure may be unstable, and these results are for it with its symmetry kept.", "The remaining notes are on the crystal's structure and ground state.", "The crystal lies 31 meV per atom above another structure of this formula, one from the Materials Project in space group I-4m2."]}, "run_times": {"this_property": ["r²SCAN relaxation in a fixed cell, 5 runs (22 atoms, 200 k-points): from 6 s (1 step) to 13 s (5 steps) on 16 vCPUs (AMD EPYC), summing to 49 s.", "r²SCAN single point with band energies (22 atoms, 48 k-points, bands at 29 k-points): 9 s on 4 vCPUs (AMD EPYC).", "r²SCAN single point with band energies, 2 runs (22 atoms, 48 k-points, bands at 52 k-points): 5 to 7 s each on 16 vCPUs (AMD EPYC).", "Together these used 17 vCPU-minutes."]}}